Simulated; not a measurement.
{"formula": "Y2Pt3Ga9", "space_group": "C2/c", "property": "Bader charges", "method": {"name": "r²SCAN, with Bader's analysis of the density", "program": "our DFT code", "known_error": "In our tests on over 100 crystals, our DFT code's and VASP's mean charges of an element differed by 0.01 e in the median, and by about 0.3 e at most, in perchlorates, where our DFT code's match a calculation with all the electrons."}, "notes": ["Sites are numbered by element in the order of the structure's list, and are given only where an element's atoms differ by 0.05 e or more.", "A Bader charge is not an oxidation state: in a salt it's usually smaller, and in an alloy it also counts how the atoms share the space.", "Our own script averages the atoms' charges, and gives any maximum of the density on a bond between two like atoms of a non-metal or metalloid to those atoms.", "Electrons between the atoms, as in an electride, count as an atom's unless the density has a maximum there.", "The values leave out spin–orbit coupling."], "structure": {"cell": {"a": 13.184, "b": 7.636, "c": 10.43, "beta": 114.59}, "sites": [["Y", "8f", 0.1675, 0.0844, 0.2511], ["Pt", "4c", 0.25, 0.25, 0], ["Pt", "8f", 0.0858, 0.247, 0.502], ["Ga", "4e", 0, 0.3769, 0.25], ["Ga", "8f", 0.0571, 0.0824, 0.9215], ["Ga", "8f", 0.1013, 0.3154, 0.7498], ["Ga", "8f", 0.1082, 0.4154, 0.0744], ["Ga", "8f", 0.2233, 0.4174, 0.4201]], "relaxed_in": "r²SCAN", "starting_structure": "a calculated one from the Alexandria database"}, "values": {"mean_charges_e": {"Y": 1.61, "Pt": -1.46, "Ga": 0.13}, "charges_of_unlike_sites_e": {"Ga1": 0.11, "Ga2": 0.1, "Ga3": 0.13, "Ga4": 0.2, "Ga5": 0.1}, "mean_basin_volumes_Å3": {"Y": 15.6, "Pt": 22.9, "Ga": 15.4}}, "ground_state": {"method": "r²SCAN", "program": "our DFT code", "energy_above_hull_meV_per_atom": 36, "magnetic_order": "none"}, "run_times": {"this_property": ["Our DFT code, r²SCAN single point with Bader charges (28 atoms, 192 k-points): 96 s on 16 vCPUs (Intel Xeon)."]}}